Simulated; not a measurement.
{"formula": "SiS2", "space_group": "Ibam", "property": "dielectric response", "method": {"name": "r²SCAN perturbation theory for the field, and r²SCAN+rVV10 finite displacements for the vibrations, at 0 K", "program": "dft", "known_error": "In our tests against measurements, in r²SCAN, electronic permittivities of main-group and closed-shell compounds were typically 4% too high (65 crystals), and static ones under 20 were 4% off (85, mostly measured at room temperature)."}, "notes": ["The indices and the reflectance, at normal incidence, hold well below the gap and above the vibrations, and the polarisability is by Clausius and Mossotti's relation. A single permittivity is a mean over directions, and the single index and the reflectance follow from the mean electronic permittivity. The principal indices are listed lowest first, and the birefringence is their spread.", "Tensors have x along a and y in the plane of a and b, and a Born tensor is that of the atom at its site's listed position, with a row for each direction of the field.", "The listed frequencies are harmonic, at Γ and transverse, with each degenerate set given once. Stability away from Γ wasn't calculated.", "The remaining notes are on the crystal's structure and ground state.", "The crystal lies 7 meV per atom above another structure of this formula, one from the Materials Project in space group P2_1/c, whose strongest bonds, judged by their lengths, form layers.", "A real form can lie above another if it is made at high pressure or temperature. DFT can also misrank two forms, as r²SCAN puts rutile above anatase, and hcp Co above bcc.", "The gap in r²SCAN+rVV10 is typically 20 to 30% too narrow, by our tests."], "values": {"static_permittivity": 5.07, "electronic_permittivity": 3.93, "ionic_permittivity": 1.14, "refractive_index": 1.98, "principal_refractive_indices": [1.842, 1.886, 2.201], "birefringence": 0.359, "reflectance_below_the_gap": 0.109, "electronic_polarisability_Å3_per_formula_unit": 8.61, "static_permittivity_tensor": [[3.67, 0, 0], [0, 3.85, 0], [0, 0, 7.71]], "electronic_permittivity_tensor": [[3.39, 0, 0], [0, 3.56, 0], [0, 0, 4.85]], "born_charges_e": [{"site": "Si", "mean": 2.42, "tensor": [[1.47, 0, 0], [0, 1.52, 0], [0, 0, 4.25]]}, {"site": "S", "mean": -1.21, "tensor": [[-0.73, -0.33, 0], [-0.41, -0.76, 0], [0, 0, -2.13]]}], "infrared_active_frequencies_cm-1": [187, 194, 467, 579, 585], "permittivity_that_each_adds": [0.02, 0.01, 0.95, 0.09, 0.07], "other_optical_frequencies_cm-1": [80, 144, 176, 185, 348, 367, 430, 433, 436, 623], "highest_polar_longitudinal_frequency_cm-1": 605}, "measured": ["Measured: highest zone-centre phonon 630 cm⁻¹ (bulk chain structure of edge-sharing tetrahedra, Raman)."], "structure": {"cell": {"a": 5.538, "b": 9.543, "c": 5.524}, "sites": [["Si", "4a", 0, 0, 0.25], ["S", "8j", 0.2109, 0.1184, 0]], "relaxed_in": "r²SCAN+rVV10", "starting_structure": "a measured one from the Crystallography Open Database"}, "ground_state": {"method": "r²SCAN+rVV10", "program": "dft", "energy_above_hull_meV_per_atom": 7, "magnetic_order": "none"}, "notes_on_the_results": {"notes": ["Of the 1.14 that the ions add to the mean permittivity, 0.95 comes from the vibration at 467 cm⁻¹ (kinetic energy 70% Si and 30% S). The polar vibrations' mean frequency, weighted by what each adds and taken over inverse squares, is 480 cm⁻¹. That leaves out those under 467 cm⁻¹, which together add only 0.03.", "The lowest optical vibration's kinetic energy is 100% S, and the highest one's 73% Si and 27% S.", "The structure's symmetry forbids piezoelectricity."]}, "run_times": {"this_property": ["r²SCAN+rVV10 finite-difference Γ-point phonons with their ground state (6 atoms, 72 k-points): 77 s on 16 vCPUs (Intel Xeon).", "r²SCAN DFPT permittivity and Born charges with their ground state (6 atoms, 72 k-points, 288-point k-mesh for the field's response in a reduced basis): 71 s on 4 vCPUs (AMD EPYC).", "Together these used 25 vCPU-minutes."]}}